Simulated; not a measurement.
{"formula": "V2CoIr2CuAl2", "space_group": "P-4m2", "property": "Mössbauer parameters", "of": {"nucleus": "193Ir"}, "method": {"name": "r²SCAN", "program": "dft", "known_error": "These runs use the DFT code's usual PAW data, as the ground state did."}, "notes": ["The hyperfine field rests on the calculated magnetic order, leaves out its orbital and dipolar parts, which can be as large, and isn't given as a value. It has hardly been tested at this nucleus, and may be several times off.", "Spin–orbit coupling is left out, which can move the gradients at and beside Ir. In our tests it moved some heavy elements' by next to nothing, and Bi's in Bi₂Se₃ by over half.", "The gradients are those of the magnetic state, whose order, uneven filling of the orbitals or slight distortion can give a site a gradient or an asymmetry that the structure's symmetry forbids.", "The remaining notes are on the crystal's structure and ground state.", "r²SCAN puts the magnetic metals Cr, Fe and Co too low in energy beside many of their compounds, so one that has been made can seem unstable, most of all where that element is among its competing phases.", "r²SCAN can give a metal moments that are too large, or that the real one lacks, and can choose the wrong order."], "values": {"sites": {"Ir1": {"isomer_shift_mm_per_s": 1.37, "quadrupole_splitting_mm_per_s": 0.1, "Vzz_1e21_V_per_m2": 0.63, "asymmetry": 0, "Vzz_axis": "along c", "contact_hyperfine_field_T": null}, "Ir2": {"isomer_shift_mm_per_s": 1.33, "quadrupole_splitting_mm_per_s": -0.27, "Vzz_1e21_V_per_m2": -1.73, "asymmetry": 0, "Vzz_axis": "along c", "contact_hyperfine_field_T": null}}, "mean_isomer_shift_mm_per_s": 1.35}, "structure": {"cell": {"a": 4.198, "c": 5.951}, "sites": [["V", "2g", 0, 0.5, 0.2459], ["Co", "1a", 0, 0, 0], ["Ir", "1b", 0.5, 0.5, 0], ["Ir", "1d", 0, 0, 0.5], ["Cu", "1c", 0.5, 0.5, 0.5], ["Al", "2g", 0, 0.5, 0.7498]], "relaxed_in": "r²SCAN", "starting_structure": "a calculated one from the Open Quantum Materials Database"}, "ground_state": {"method": "r²SCAN", "program": "dft", "energy_above_hull_meV_per_atom": 55, "magnetic_order": "ferromagnetic"}, "notes_on_the_results": {"notes": ["The parameters are for atoms at rest. Velocities are for the γ ray of 73 keV. The splitting has the sign of eQVzz, for the ground level's tabulated quadrupole moment Q of +751 mb (Stone, IAEA, INDC(NDS)-0833, 2021). A site's number counts its element's sites in the structure's order.", "At Ir1 the calculation gives a contact hyperfine field of +22.3 T, counted as positive along the crystal's net spin moment.", "At Ir2 the calculation gives a contact hyperfine field of +3.4 T, counted as positive along the crystal's net spin moment.", "By Löwdin's projections in the DFT code, Ir1's d orbitals hold 8.05 electrons, and dxy + dx²−y² − (dxz + dyz)/2 − dz² is −0.04, with z along the axis of Vzz; Ir2's d orbitals hold 8.08 electrons, and dxy + dx²−y² − (dxz + dyz)/2 − dz² is +0.03, with z along the axis of Vzz. These counts move charge from anions to cations, so they compare only between sites with like neighbours, and to about 0.03 electron. A positive imbalance makes Vzz more positive, but uneven p orbitals, which aren't counted, often outweigh it.", "The isomer shift is against Ir metal, from the density at the nucleus by a straight line that is fitted to the measured shifts of 7 sites. So few sites make the known error itself unsure, and five of them are complex ions, which we calculated in salts of our own choice."]}, "run_times": {"this_property": ["r²SCAN single point with electric field gradients (8 atoms, 3,872 k-points, spin-polarised): 96 s on 16 vCPUs (Intel Xeon).", "r²SCAN single point with electric field gradients on a coarser k-mesh as a check (8 atoms, 1,694 k-points, spin-polarised): 4.9 min on 4 vCPUs (Intel Xeon).", "r²SCAN single point (8 atoms, 1,152 k-points, spin-polarised): 5.3 min on 4 vCPUs (Intel Xeon).", "Together these used 66 vCPU-minutes."]}}